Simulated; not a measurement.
{"formula": "SrIr2Si2", "space_group": "Fddd", "property": "band gap", "method": {"name": "HSE06, without phonons or spin–orbit coupling, but for the values that name the coupling", "program": "dft", "known_error": "In our tests HSE06 closed several narrow gaps, of up to 0.3 eV, and an optical one of 0.75 eV. A zero can also be false where the real crystal has a lower symmetry."}, "structure": {"origin_choice": 2, "cell": {"a": 6.062, "b": 10.094, "c": 12.6}, "sites": [["Sr", "8a", 0.125, 0.125, 0.125], ["Ir", "16g", 0.125, 0.125, 0.505], ["Si", "16f", 0.125, 0.4424, 0.125]], "relaxed_in": "r²SCAN", "starting_structure": "a calculated one from the Alexandria database"}, "values": {"band_gap_eV": 0.0, "band_gap_with_spin_orbit_eV": 0.0}, "ground_state": {"method": "r²SCAN", "program": "dft", "energy_above_hull_meV_per_atom": 10, "band_gap_eV": 0.0, "band_gap_with_spin_orbit_eV": 0.0, "magnetic_order": "none"}, "notes_on_the_results": {"notes": ["The valence and conduction bands overlap, by at least 0.55 eV.", "When HSE06 is made self-consistent with spin–orbit coupling, any gap is still under 0.05 eV.", "The remaining notes are on the crystal's structure and ground state.", "The crystal lies 10 meV per atom above another structure of this formula, one built by analogy with a form of BaIr₂Si₂, in space group P2_1/c."]}, "run_times": {"this_property": ["HSE06 single point with band energies (10 atoms, 105 k-points, bands at 11 k-points): 30 s on 16 vCPUs (AMD EPYC).", "HSE06+SOC single point with band energies (10 atoms, 105 k-points, bands at 3 k-points): 2.2 min on 32 vCPUs (AMD EPYC).", "Together these used 77 vCPU-minutes."]}}